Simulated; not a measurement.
{"formula": "Gd4Zn5Ge6", "space_group": "Cmc2_1", "property": "electric field gradients and quadrupole couplings", "method": {"name": "r²SCAN", "program": "dft", "known_error": "In our tests on 74 crystals, none a known magnet or with a U, 83 quadrupole couplings lay typically 10% from the measured ones, but small ones can be far off, and in four salts with nearly degenerate d orbitals Fe's Mössbauer splittings were mostly 1.6 to 3 times too large."}, "notes": ["The gradients are for atoms at rest. Vzz is the tensor's principal value of largest size. A coupling is the size of eQVzz/h, for the isotope's tabulated quadrupole moment Q (Stone, IAEA, INDC(NDS)-0833, 2021). A site's number counts its element's sites in the structure's order.", "Spin–orbit coupling is left out, which can move the gradients at and beside Gd. In our tests it moved some heavy elements' by next to nothing, and Bi's in Bi₂Se₃ by over half.", "The gradient at Gd1, Gd2, Gd3 and Gd4 is less sure than the known error says: in our tests on three metals, Gd's was 0.4 to 1.6 times the measured one.", "The gradients are those of the magnetic state, whose order, uneven filling of the orbitals or slight distortion can give a site a gradient or an asymmetry that the structure's symmetry forbids. Where it makes a site's atoms differ, the largest is given. An NQR line leaves out the hyperfine field of that order, which would split it.", "The remaining notes are on the crystal's structure and ground state.", "r²SCAN can choose the wrong magnetic order in a metal."], "caution": "Some of these results are doubtful; see the notes after them.", "structure": {"cell": {"a": 4.24, "b": 18.593, "c": 15.393}, "sites": [["Gd", "4a", 0, 0.018, 0], ["Gd", "4a", 0, 0.0319, 0.2618], ["Gd", "4a", 0, 0.1695, 0.8034], ["Gd", "4a", 0, 0.1763, 0.4456], ["Zn", "4a", 0, 0.1509, 0.1269], ["Zn", "4a", 0, 0.2993, 0.1254], ["Zn", "4a", 0, 0.3457, 0.7717], ["Zn", "4a", 0, 0.3507, 0.4809], ["Zn", "4a", 0, 0.4336, 0.1831], ["Ge", "4a", 0, 0.1138, 0.6187], ["Ge", "4a", 0, 0.2205, 0.9886], ["Ge", "4a", 0, 0.2251, 0.2635], ["Ge", "4a", 0, 0.4326, 0.629], ["Ge", "4a", 0, 0.4317, 0.9031], ["Ge", "4a", 0, 0.44, 0.3538]], "relaxed_in": "r²SCAN", "starting_structure": "a measured one from the Crystallography Open Database"}, "values": {"sites": {"Gd1": {"Vzz_1e21_V_per_m2": -4.01, "asymmetry": 0.85, "isotope": "155Gd", "quadrupole_coupling_size_MHz": 123, "highest_NQR_line_MHz": 68.7}, "Gd2": {"Vzz_1e21_V_per_m2": 6.21, "asymmetry": 0.03, "isotope": "155Gd", "quadrupole_coupling_size_MHz": 191, "highest_NQR_line_MHz": 95.4}, "Gd3": {"Vzz_1e21_V_per_m2": -4.87, "asymmetry": 0.26, "isotope": "155Gd", "quadrupole_coupling_size_MHz": 150, "highest_NQR_line_MHz": 75.6}, "Gd4": {"Vzz_1e21_V_per_m2": -6.22, "asymmetry": 0.49, "isotope": "155Gd", "quadrupole_coupling_size_MHz": 191, "highest_NQR_line_MHz": 99.1}, "Zn1": {"Vzz_1e21_V_per_m2": 3.69, "asymmetry": 0.17, "Vzz_axis": "along a", "isotope": "67Zn", "quadrupole_coupling_size_MHz": 10.9, "highest_NQR_line_MHz": 3.25}, "Zn2": {"Vzz_1e21_V_per_m2": -2.19, "asymmetry": 0.84, "Vzz_axis": "along c", "isotope": "67Zn", "quadrupole_coupling_size_MHz": 6.46, "highest_NQR_line_MHz": 1.75}, "Zn3": {"Vzz_1e21_V_per_m2": 4.09, "asymmetry": 0.06, "Vzz_axis": "at 90° to its shortest bond (to Ge)", "isotope": "67Zn", "quadrupole_coupling_size_MHz": 12.1, "highest_NQR_line_MHz": 3.61}, "Zn4": {"Vzz_1e21_V_per_m2": 4.24, "asymmetry": 0.22, "Vzz_axis": "at 89° to its shortest bond (to Ge)", "isotope": "67Zn", "quadrupole_coupling_size_MHz": 12.5, "highest_NQR_line_MHz": 3.71}, "Zn5": {"Vzz_1e21_V_per_m2": -3.14, "asymmetry": 0.94, "Vzz_axis": "along a", "isotope": "67Zn", "quadrupole_coupling_size_MHz": 9.27, "highest_NQR_line_MHz": 2.48}, "Ge1": {"Vzz_1e21_V_per_m2": -8.64, "asymmetry": 0.57, "isotope": "73Ge", "quadrupole_coupling_size_MHz": 41.0, "highest_NQR_line_MHz": 6.65}, "Ge2": {"Vzz_1e21_V_per_m2": 3.18, "asymmetry": 0.13, "isotope": "73Ge", "quadrupole_coupling_size_MHz": 15.1, "highest_NQR_line_MHz": 2.51}, "Ge3": {"Vzz_1e21_V_per_m2": 2.95, "asymmetry": 0.38, "isotope": "73Ge", "quadrupole_coupling_size_MHz": 14.0, "highest_NQR_line_MHz": 2.3}, "Ge4": {"Vzz_1e21_V_per_m2": 6.02, "asymmetry": 0.13, "isotope": "73Ge", "quadrupole_coupling_size_MHz": 28.5, "highest_NQR_line_MHz": 4.75}, "Ge5": {"Vzz_1e21_V_per_m2": 8.7, "asymmetry": 0.78, "isotope": "73Ge", "quadrupole_coupling_size_MHz": 41.2, "highest_NQR_line_MHz": 6.52}, "Ge6": {"Vzz_1e21_V_per_m2": -7.73, "asymmetry": 0.55, "isotope": "73Ge", "quadrupole_coupling_size_MHz": 36.6, "highest_NQR_line_MHz": 5.95}}}, "ground_state": {"method": "r²SCAN", "program": "dft", "energy_above_hull_meV_per_atom": 0, "magnetic_order": "ferrimagnetic", "kind_of_order_is_decided_in_this_method": false}, "notes_on_the_results": {"notes": ["At Gd1, Gd2, Gd3, Gd4, Ge1, Ge2, Ge3, Ge4, Ge5 and Ge6, a coarser mesh of k-points may change the gradient by up to a quarter, or by 0.04 × 10²¹ V/m² where it is small.", "Where the asymmetry is near 1, Vzz's sign and axis say little.", "The remaining notes are on the crystal's structure and ground state.", "The magnetic order is undecided, since the lowest states are too close to rank with confidence. Its opposed Gd moments are equal, as in an antiferromagnet, and it counts as ferrimagnetic only because no symmetry relates their sites."]}, "run_times": {"this_property": ["r²SCAN single point with electric field gradients, 2 runs (30 atoms, spin-polarised): 2.4 min (120 k-points) and 5.8 min (180 k-points) on 16 vCPUs (AMD EPYC)."]}}